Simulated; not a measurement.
{"formula": "LaTiP2", "space_group": "R-3m", "property": "Bader charges", "method": {"name": "r²SCAN, with Bader's analysis of the density", "program": "our DFT code", "known_error": "In our tests on over 100 crystals, our DFT code's and VASP's mean charges of an element differed by 0.01 e in the median, and by about 0.3 e at most, in perchlorates, where our DFT code's match a calculation with all the electrons."}, "notes": ["A Bader charge is not an oxidation state: in a salt it's usually smaller, and in an alloy it also counts how the atoms share the space.", "Our own script averages the atoms' charges, and gives any maximum of the density on a bond between two like atoms of a non-metal or metalloid to those atoms.", "Electrons between the atoms, as in an electride, count as an atom's unless the density has a maximum there."], "values": {"mean_charges_e": {"La": 1.54, "Ti": 1.59, "P": -1.56}, "mean_basin_volumes_Å3": {"La": 21.1, "Ti": 10.5, "P": 25.6}}, "structure": {"cell": {"a": 3.855, "c": 19.307}, "sites": [["La", "3a", 0, 0, 0], ["Ti", "3b", 0, 0, 0.5], ["P", "6c", 0, 0, 0.2344]], "relaxed_in": "r²SCAN", "starting_structure": "a calculated one from the Alexandria database"}, "ground_state": {"method": "r²SCAN", "program": "our DFT code", "energy_above_hull_meV_per_atom": 149, "magnetic_order": "none"}, "run_times": {"this_property": ["Our DFT code, r²SCAN single point with Bader charges (4 atoms, 2,916 k-points): 20 s on 4 vCPUs (Intel Xeon)."]}}